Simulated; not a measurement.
{"formula": "ZnSnAs2", "space_group": "R3m", "property": "phonon spectrum", "method": {"name": "harmonic phonons by finite displacements in r²SCAN+rVV10", "program": "The DFT code for the forces and phonopy 4.13 for the dynamical matrices, with our own scripts for the force constants, their interpolation and the sums", "known_error": "In our tests on crystals that r²SCAN makes metals without moments, the entropy at 298 K was typically 2% from the measured one and at worst 13% too low (13 crystals), the highest optical frequency at Γ, without any longitudinal shift, typically 4% and at worst 14% (14), and the zone's boundary wasn't tested. Those tests had phonopy's usual interpolation, and not this one, which hasn't been tested against measurement. It's least sure for the softest sound waves, which it can make too stiff or too soft, and so for the displacements, above all in layers, chains or molecules."}, "notes": ["The force constants are from frozen waves at 4 distinct wavevectors, on a superlattice that is at least 8 Å across.", "The electrons are smeared by 0.15 eV, which weakens any anomaly that comes from the Fermi surface.", "On a superlattice under 10 Å across the displacements may be off by 5% or more, since it has few of the long waves on which they rest.", "The sums over the modes are given whether or not the crystal survives to each temperature, and leave out anharmonicity, thermal expansion and the electrons' part.", "The k-points can move a metal's low modes far: in our tests a denser mesh raised one by half in one metal, and made a large imaginary one real in another.", "An instability that the Fermi surface causes between the calculated wavevectors could be missed, as could a weak one to a uniform strain.", "The Debye temperature is that of a Debye spectrum with the same mean frequency, and can lie far from the usual one, which rests on the sound waves.", "Wavevectors q are in the reciprocal axes of the conventional cell.", "The values leave out spin–orbit coupling."], "caution": "Some of these results are doubtful; see the notes after them.", "structure": {"cell": {"a": 4.136, "c": 20.218}, "sites": [["Zn", "3a", 0, 0, 0], ["Sn", "3a", 0, 0, 0.4817], ["As", "3a", 0, 0, 0.355], ["As", "3a", 0, 0, 0.873]], "relaxed_in": "r²SCAN+rVV10", "starting_structure": "a calculated one from the Alexandria database"}, "values": {"has_imaginary_modes": false, "highest_frequency_cm-1": 257, "optical_frequencies_at_gamma_cm-1": [47, 47, 137, 201, 208, 208, 244, 244, 246], "frequencies_at_zone_boundary_cm-1": {"q = (0, 0, 3/2)": [36, 36, 43, 43, 91, 116, 197, 209, 209, 243, 243, 257], "q = (0, 1/2, 1)": [46, 51, 64, 67, 159, 182, 193, 201, 204, 224, 236, 248], "q = (1/2, 0, 1/2)": [58, 65, 77, 89, 133, 169, 191, 202, 206, 222, 241, 246]}, "dispersion_cm-1": {"(ζ, 0, 0)": {"ζ = 0": [0, 0, 0, 47, 47, 137, 201, 208, 208, 244, 244, 246], "ζ = 3/8*": [51, 57, 64, 94, 129, 164, 186, 203, 209, 230, 240, 246], "ζ = 3/4*": [49, 53, 58, 86, 113, 134, 190, 205, 210, 238, 245, 246], "ζ = 9/8*": [32, 47, 51, 61, 82, 127, 195, 208, 210, 242, 244, 251], "ζ = 3/2": [46, 51, 64, 67, 159, 182, 193, 201, 204, 224, 236, 248]}, "(ζ, ζ, 0)": {"ζ = 0": [0, 0, 0, 47, 47, 137, 201, 208, 208, 244, 244, 246], "ζ = 1/6*": [39, 59, 68, 92, 109, 147, 187, 205, 211, 235, 240, 247], "ζ = 1/4*": [51, 80, 84, 97, 131, 168, 184, 204, 207, 219, 237, 251], "ζ = 1/3*": [57, 67, 93, 106, 141, 174, 192, 202, 204, 206, 235, 254], "ζ = 1/2": [46, 51, 64, 67, 159, 182, 193, 201, 204, 224, 236, 248]}, "(0, 0, ζ)": {"ζ = 0": [0, 0, 0, 47, 47, 137, 201, 208, 208, 244, 244, 246], "ζ = 3/8*": [12, 12, 28, 47, 47, 136, 199, 208, 208, 244, 244, 247], "ζ = 3/4*": [23, 23, 47, 47, 55, 132, 197, 209, 209, 244, 244, 252], "ζ = 9/8*": [31, 31, 45, 45, 78, 123, 197, 209, 209, 243, 243, 255], "ζ = 3/2": [36, 36, 43, 43, 91, 116, 197, 209, 209, 243, 243, 257]}}, "density_of_states": {"bin_width_cm-1": 20, "percent_of_modes": [0, 2, 12, 13, 7, 2, 5, 5, 4, 8, 19, 10, 14]}, "mean_frequency_cm-1": 155, "mean_frequency_by_element_cm-1": {"Zn": 147, "Sn": 133, "As": 169}, "debye_temperature_of_the_mean_frequency_K": 297, "widest_gap_cm-1": 0, "zero_point_energy_meV_per_atom": 28.8, "vibrational_free_energy_meV_per_atom": {"50 K": 28, "100 K": 23, "200 K": 1, "298 K": -32, "600 K": -176, "1000 K": -427}, "vibrational_entropy_J_per_K_mol_atoms": {"50 K": 5.3, "100 K": 13.9, "200 K": 27.5, "298 K": 36.7, "600 K": 53.6, "1000 K": 66.3}, "isochoric_heat_capacity_J_per_K_mol_atoms": {"50 K": 8.5, "100 K": 16.5, "200 K": 22.1, "298 K": 23.6, "600 K": 24.6, "1000 K": 24.8}, "isochoric_specific_heat_at_298_K_J_per_g_K": 0.283, "mean_on_site_force_constant_N_per_m": {"Zn": 103, "Sn": 162, "As": 148}, "rms_displacement_along_one_axis_at_298_K_Å": {"Zn": 0.119, "Sn": 0.103, "As": 0.104}, "rms_displacement_along_one_axis_at_0_K_Å": {"Zn": 0.049, "Sn": 0.039, "As": 0.043}, "rms_displacement_by_axis_at_298_K_Å": {"Zn": {"c": 0.124, "perpendicular to c": 0.117}, "Sn": {"c": 0.107, "perpendicular to c": 0.101}, "As": {"c": 0.103, "perpendicular to c": 0.104}}}, "measured": ["Measured on ZnSnAs2 (I-42d): Debye temperature 271.1 K (extrapolated to 0 K).", "Measured on ZnSnAs2 (I-42d): Debye temperature 266.4 K (calorimetric, extrapolated to 0 K, heat capacity).", "Measured on ZnSnAs2 (I-42d): Debye temperature 271 K (from data near 4 K, thermal conductivity).", "Measured on ZnSnAs2 (I-42d): heat capacity 96.4 J/(mol K).", "Measured on ZnSnAs2 (I-42d): heat capacity 96.4 J/(mol K), or 24.1 J/(K·mol of atoms).", "Measured on ZnSnAs2 (I-42d): standard entropy 163.7 J/(mol K).", "Measured on ZnSnAs2 (I-42d): standard entropy 163.7 J/(mol K), or 40.92 J/(K·mol of atoms)."], "ground_state": {"method": "r²SCAN+rVV10", "program": "dft", "energy_above_hull_meV_per_atom": 41, "magnetic_order": "none"}, "notes_on_the_results": {"notes": ["For the interpolation, each force constant is shared among its pair's periodic images, with weights that fall as the seventh power of their distance, and the shares are then adjusted to meet Born and Huang's conditions of rotational invariance and zero stress. That leaves the modes at the superlattice's own wavevectors as they were calculated.", "The zone's boundary is listed only where a wave doubles the cell. The softest mode there has 44% of its kinetic energy on Sn, 40% on As and 15% on Zn, and moves the atoms mostly perpendicular to c.", "The spectrum has no gap wider than 6 cm⁻¹.", "It's calculated as a metal, without LO–TO splitting, so if the real crystal has a gap, the top of each band of modes may be too low.", "The dispersion's lines are in the reciprocal axes of the conventional cell, and run from Γ up to the wave that doubles the primitive cell. A point with * is interpolated, which is least sure for the lowest branches, and can make a real mode imaginary, or an imaginary one real. On a superlattice under 10 Å across, a low mode with * can be off by half or more, as one was in our test of HfVGe.", "The remaining notes are on the crystal's structure and ground state.", "The crystal lies 41 meV per atom above another structure of this formula, a measured one (COD 2310651) in space group I-42d.", "The ground state's bands, in r²SCAN+rVV10, touch or overlap only slightly, and that functional can close a real gap."]}, "run_times": {"this_property": ["r²SCAN+rVV10 single point (4 atoms, 1,568 k-points): 29 s on 4 vCPUs (AMD EPYC).", "r²SCAN+rVV10 single point, 28 runs: from 21 s (4 atoms, 1,568 k-points) to 45 s (8 atoms, 784 k-points) on 16 vCPUs (AMD EPYC), summing to 15 min.", "phonopy, phonon spectrum and thermal properties from given force constants (4 atoms): 2 s on 4 vCPUs (AMD EPYC).", "phonopy, phonon spectrum and thermal properties from given force constants (4 atoms): 1 s on 1 vCPU (Intel Xeon).", "phonopy, phonon density of states from given force constants (4 atoms): 1 s on 1 vCPU (Intel Xeon).", "phonopy, phonon dispersion from given force constants (4 atoms): 1 s on 1 vCPU (Intel Xeon).", "Together these used 4.0 vCPU-hours."]}}